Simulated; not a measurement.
{"formula": "V2O3F", "space_group": "Cmcm", "property": "orbital make-up of the electronic states", "method": {"name": "r²SCAN+U (U = 1 eV on V), with Löwdin's projections of the states", "program": "our DFT code", "known_error": "In our tests on eleven compounds of Cr to Ni, VASP's U, which acts on other orbitals than our DFT code's, gave the d states 1 to 9 points more of the valence edge, in one made the lowest empty state another band's, and moved the d states' centre up by up to 0.4 eV and the anion's p down by up to 0.6 in the five where those were compared, while another choice of orbitals often changes a share by 10 to 60% of itself."}, "notes": ["Our DFT code projects the states on free atoms' orbitals, made orthogonal by Löwdin's method, and our own script averages over energy, so counts and shares are approximate.", "A shell's centre is the mean energy of the middle 80% of its filled states, over all its element's atoms, and its marks are the means around their 10% and 90% points. Its count includes its share of the bonds, so a formally empty shell has one too.", "What a shell has below the lowest energy that is counted, as in the 2s bands of N, O and F, is left out, so its count can be short.", "Energies are from the valence-band top, and states are counted down to −12 eV. A shell may have gaps between its marks, so its centre is a mean and needn't be a level. Weight in a distant band can pull a mark far out, and the centre too.", "The U lowers the filled states of the shell that it acts on and raises the empty ones, so these figures depend on its size.", "The shares of the highest filled and the lowest empty state are means over any states that are degenerate with them. Those within 0.3 eV can differ, since a flatter band nearby can outweigh that state.", "The rest of the states lies in shells that aren't named, such as most elements' outer s, or in no orbital, as between the atoms. Most metals' empty p shells aren't projected on, so their neighbours' counts and shares take in part of that weight.", "The remaining notes are on the crystal's structure and ground state.", "In our tests on oxides, the gap in r²SCAN with a U missed measured ones by 0.5 eV on average, and was about as often too wide as too narrow.", "r²SCAN+U can choose the wrong magnetic order, or give one to a crystal that really has none."], "caution": "The crystal's structure or ground state is in some doubt; see the notes after the results.", "structure": {"cell": {"a": 6.281, "b": 7.183, "c": 5.753}, "sites": [["V", "4a", 0, 0, 0], ["V", "4c", 0, 0.435, 0.25], ["O", "4c", 0, 0.1946, 0.25], ["O", "8e", 0.3087, 0, 0], ["F", "4c", 0, 0.8103, 0.25]], "relaxed_in": "r²SCAN+U (U = 1 eV on V)", "starting_structure": "a calculated one from the Materials Project"}, "values": {"filled_shells": {"V 3d": {"electrons_per_atom": 3.0, "centre_eV": -2.91, "lower_mark_eV": -6.2, "upper_mark_eV": -0.2}, "O 2p": {"electrons_per_atom": 4.9, "centre_eV": -4.11, "lower_mark_eV": -6.1, "upper_mark_eV": -2.3}, "F 2p": {"electrons_per_atom": 5.6, "centre_eV": -5.64, "lower_mark_eV": -6.7, "upper_mark_eV": -3.9}}, "shares_within_0.3_eV_of_the_valence_band_top_percent": {"V 3d": 81, "O 2p": 14, "F 2p": 3, "the rest": 2}, "shares_within_0.3_eV_of_the_conduction_band_bottom_percent": {"V 3d": 87, "O 2p": 10, "F 2p": 1, "the rest": 2}, "shares_of_the_highest_filled_state_percent": {"V 3d": 79, "O 2p": 17, "F 2p": 3, "the rest": 2}, "shares_of_the_lowest_empty_state_percent": {"V 3d": 88, "O 2p": 9, "F 2p": 1, "the rest": 2}}, "ground_state": {"method": "r²SCAN+U", "program": "our DFT code", "energy_above_hull_meV_per_atom": 0, "magnetic_order": "antiferromagnetic"}, "notes_on_the_results": {"notes": ["The remaining notes are on the crystal's structure and ground state.", "In its magnetic order, a distortion shifts atoms by up to 0.01 Å, which is averaged out in the structure that is given.", "The electrons with a U may settle in several states, and this is the lowest that a search found in this cell."]}, "run_times": {"this_property": ["Our DFT code, r²SCAN+U single point with density of states (24 atoms, 90 k-points, 720-point k-mesh for the density of states, spin-polarised): 1.9 min on 16 vCPUs (AMD EPYC)."]}}